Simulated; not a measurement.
{"formula": "Ba2LaAg5S6", "space_group": "C2/m", "property": "electric field gradients and quadrupole couplings", "method": {"name": "r²SCAN", "program": "dft", "known_error": "In our tests on 74 crystals, 83 quadrupole couplings of various elements lay typically 10% from the measured ones, and within 25% four times in five, though small ones can be far off."}, "notes": ["The gradients are for atoms at rest. Vzz is the tensor's principal value of largest size. A coupling is the size of eQVzz/h, for the isotope's tabulated quadrupole moment Q (Stone, IAEA, INDC(NDS)-0833, 2021). A site's number counts its element's sites in the structure's order.", "The remaining notes are on the crystal's structure and ground state.", "r²SCAN puts Cu's and Ag's filled d levels too high, so such a compound's gap is typically 0.6 to 1.1 eV too narrow, and can close."], "caution": "Some of these results are doubtful; see the notes after them.", "values": {"sites": {"Ag1": {"Vzz_1e21_V_per_m2": -15.5, "asymmetry": 0.18}, "Ag2": {"Vzz_1e21_V_per_m2": 1.75, "asymmetry": 0.0}, "Ag3": {"Vzz_1e21_V_per_m2": 9.95, "asymmetry": 0.24}, "Ba": {"Vzz_1e21_V_per_m2": 2.49, "asymmetry": 0.74, "isotope": "137Ba", "quadrupole_coupling_size_MHz": 14.2, "highest_NQR_line_MHz": 7.73}, "La": {"Vzz_1e21_V_per_m2": 3.59, "asymmetry": 0.9, "Vzz_axis": "at 54° to its shortest bond (to S)", "isotope": "139La", "quadrupole_coupling_size_MHz": 17.9, "highest_NQR_line_MHz": 3.5}, "S1": {"Vzz_1e21_V_per_m2": 4.23, "asymmetry": 0.09, "isotope": "33S", "quadrupole_coupling_size_MHz": 7.1, "highest_NQR_line_MHz": 3.55}, "S2": {"Vzz_1e21_V_per_m2": 4.01, "asymmetry": 0.14, "isotope": "33S", "quadrupole_coupling_size_MHz": 6.72, "highest_NQR_line_MHz": 3.37}, "S3": {"Vzz_1e21_V_per_m2": 1.71, "asymmetry": 0.85, "isotope": "33S", "quadrupole_coupling_size_MHz": 2.87, "highest_NQR_line_MHz": 1.6}}}, "structure": {"cell": {"a": 14.029, "b": 4.266, "c": 11.261, "beta": 94.73}, "sites": [["Ag", "2a", 0, 0, 0], ["Ag", "4i", 0.0196, 0, 0.2533], ["Ag", "4i", 0.3562, 0, 0.0358], ["Ba", "4i", 0.2509, 0, 0.709], ["La", "2d", 0, 0.5, 0.5], ["S", "4i", 0.1322, 0, 0.4477], ["S", "4i", 0.1581, 0, 0.0996], ["S", "4i", 0.4141, 0, 0.2574]], "relaxed_in": "r²SCAN", "starting_structure": "a measured one from the Crystallography Open Database"}, "ground_state": {"method": "r²SCAN", "program": "dft", "energy_above_hull_meV_per_atom": 0, "magnetic_order": "none"}, "notes_on_the_results": {"notes": ["Where the asymmetry is near 1, Vzz's sign and axis say little."]}, "run_times": {"this_property": ["r²SCAN single point with electric field gradients (14 atoms, 120 k-points): 26 s on 4 vCPUs (Intel Xeon)."]}}